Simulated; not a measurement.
{"formula": "Ni5Pd4Cu2", "space_group": "P-1", "property": "relaxed structure and formation energy", "method": {"name": "r²SCAN", "program": "dft", "known_error": "On magnetic metals in our tests, it missed measured formation enthalpies by 0.08 eV per atom and volumes by 2% on average. Its competing phases and elements may have used any of our builds. Put on one zero, their energies agreed within 0.13 meV per atom in nine of ten, but about one magnetic run in fifty ended in another state."}, "notes": ["A learned potential took the relaxation's first steps, and DFT finished it. No distortion of lower symmetry was looked for, except any that an order of spins or orbitals brings, so the crystal may be unstable against one.", "The hull is built from a list of measured and predicted phases of these elements, in the same method. Most of those were relaxed by a learned potential and then loosely by DFT, which in a few left the potential's cell as it was.", "In our tests the cohesive energies of 22 transition metals missed by 0.4 eV per atom on average, and a compound carries its elements' errors in proportion.", "The states at the Fermi level are averaged over about 0.1 eV.", "A label such as Ni1 counts that element's sites, in the structure's order.", "The formation energy is relative to ferromagnetic fcc Ni, fcc Pd (ferromagnetic in r²SCAN, unlike the real metal; the moments lower that metal by about 10 meV per Pd atom) and fcc Cu.", "Our list of phases has no other structure of this formula, so none was compared.", "r²SCAN can give a metal moments that are too large, or that the real one lacks, and can choose the wrong order."], "structure": {"cell": {"a": 4.53, "b": 5.715, "c": 5.846, "alpha": 106.69, "beta": 105.31, "gamma": 96.37}, "sites": [["Ni", "1a", 0, 0, 0], ["Ni", "2i", 0.2637, 0.4508, 0.0962], ["Ni", "2i", 0.366, 0.2782, 0.4437], ["Pd", "2i", 0.1844, 0.6276, 0.7306], ["Pd", "2i", 0.4495, 0.1001, 0.8074], ["Cu", "2i", 0.0952, 0.823, 0.3623]], "relaxed_in": "r²SCAN", "before_relaxation": {"source": "a calculated one from the Alexandria database", "space_group": "P-1", "cell": {"a": 4.577, "b": 5.79, "c": 5.91, "alpha": 106.83, "beta": 105.31, "gamma": 96.55}, "sites": [["Ni", "1a", 0, 0, 0], ["Ni", "2i", 0.2647, 0.4503, 0.0969], ["Ni", "2i", 0.3631, 0.2769, 0.4443], ["Pd", "2i", 0.184, 0.628, 0.7305], ["Pd", "2i", 0.4507, 0.0998, 0.8079], ["Cu", "2i", 0.0948, 0.8224, 0.3616]]}}, "values": {"formation_energy_eV_per_atom": 0.03, "energy_above_hull_meV_per_atom": 80, "cohesive_energy_eV_per_atom": 4.28, "band_gap_eV": 0.0, "states_at_fermi_level_per_eV_per_atom": 0.86, "unenhanced_sommerfeld_coefficient_mJ_per_K2_per_mol_of_atoms": 2.03, "density_g_per_cm3": 10.26, "volume_Å3_per_atom": 12.45, "magnetic_order": "ferromagnetic", "kind_of_order_is_decided_in_this_method": true, "net_moment_μB_per_formula_unit": 4.74, "dimensions_of_bonding": 3, "is_polar": false, "nearest_neighbours_Å": {"Ni–Ni": 2.46, "Pd–Cu": 2.54, "Ni–Pd": 2.55}, "neighbours": {"Ni1": "4 Ni (2 at 2.55 and 2 at 2.60 Å), 2 Cu at 2.56 Å and 6 Pd (2 at 2.62, 2 at 2.65 and 2 at 2.66 Å) [cuboctahedron]", "Ni2": "5 Ni at 2.46 to 2.74 Å, 5 Pd (1 at 2.55, 3 at 2.58 and 1 at 2.60 Å) and 2 Cu at 2.57 and 2.65 Å [cuboctahedron]", "Ni3": "4 Ni at 2.46 to 2.66 Å, 5 Pd at 2.57 to 2.61 Å and 3 Cu (1 at 2.60, 1 at 2.61 and 1 at 2.71 Å) [cuboctahedron]", "Pd1": "7 Ni at 2.55 to 2.62 Å, 2 Cu at 2.58 and 2.66 Å and 3 Pd (1 at 2.65, 1 at 2.67 and 1 at 2.69 Å) [cuboctahedron]", "Pd2": "3 Cu (1 at 2.54, 1 at 2.56 and 1 at 2.59 Å), 6 Ni at 2.57 to 2.66 Å and 3 Pd (1 at 2.67, 1 at 2.69 and 1 at 2.76 Å) [cuboctahedron]", "Cu": "5 Pd at 2.54 to 2.66 Å, 6 Ni at 2.56 to 2.71 Å and 1 Cu at 2.58 Å [cuboctahedron]"}, "lowest_mixture_of_other_formulas": [{"formula": "Ni", "share_of_atoms": 0.394}, {"formula": "PdCu", "space_group": "Pm-3m", "share_of_atoms": 0.364, "formation_energy_eV_per_atom": -0.124, "structure_is_from": "the Materials Project"}, {"formula": "NiPd3", "space_group": "P4/mmm", "share_of_atoms": 0.242, "formation_energy_eV_per_atom": -0.023, "structure_is_by_analogy": true}], "energy_above_that_mixture_meV_per_atom": 80}, "run_times": {"relaxation_and_ground_state": ["The learned potential PET-OMat, first guess at the structure, which DFT may not use (11 atoms): 8 s on 4 vCPUs (Intel Xeon).", "r²SCAN single point (11 atoms, 80 k-points, spin-polarised): 62 s on 4 vCPUs (Intel Xeon).", "r²SCAN single point, 36 runs: from 14 s (11 atoms, 324 k-points, light settings) to 6.3 min (22 atoms, 352 k-points, spin-polarised) on 16 vCPUs, summing to 54 min.", "r²SCAN relaxation, 3 runs (spin-polarised, 5 steps): from 35 s (11 atoms, 288 k-points) to 2.6 min (22 atoms, 144 k-points) on 16 vCPUs, summing to 4.5 min.", "r²SCAN single point, with its SCF unconverged, 5 runs (22 atoms, spin-polarised, light settings): from 4.8 min to 15 min (both of those: 162 k-points) on 16 vCPUs, summing to 41 min.", "r²SCAN single point, 5 runs (22 atoms, spin-polarised, light settings): from 11 min (162 k-points) to 25 min (180 k-points) on 32 vCPUs (Intel Xeon), summing to 90 min.", "r²SCAN single point with band energies, 3 runs (11 atoms, 672 k-points, spin-polarised): from 50 s to 2.5 min (both of those: bands at 291 k-points) on 16 vCPUs, summing to 5.2 min.", "Together these used 76 vCPU-hours."]}}